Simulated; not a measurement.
{"material": "A free film of tetragonal (P4₂/nmc) Hf0.5Zr0.5O2 with (110) faces, 6 layers of cations thick, at its crystal's own lattice, bare", "series": ["A free film of a compound in the phase tetragonal (P4₂/nmc) with (110) faces, 6 layers of cations thick, at its crystal's own lattice, bare. What changes is the compound.", "A free film of Hf0.5Zr0.5O2, about 1.5 nm thick, at its crystal's own lattice, bare. What changes is the phase and its face.", "A free film of Hf0.5Zr0.5O2 with faces that come from the fluorite cube's {100}, 6 layers of cations thick, at its crystal's own lattice, bare. What changes is the phase and its face.", "A free film of tetragonal (P4₂/nmc) Hf0.5Zr0.5O2 with (110) faces, at its crystal's own lattice, bare. What changes is the thickness.", "A free film of tetragonal (P4₂/nmc) Hf0.5Zr0.5O2 with (110) faces, 6 layers of cations thick, bare. What changes is the strain.", "A free film of tetragonal (P4₂/nmc) Hf0.5Zr0.5O2 with (110) faces, 6 layers of cations thick, at its crystal's own lattice, with both faces ended alike. What changes is the ending.", "A free film of tetragonal (P4₂/nmc) Hf0.5Zr0.5O2 with (110) faces, 6 layers of cations thick, at its crystal's own lattice, bare. What changes is the cell, in which a larger one allows more reconstructions."], "method": "Plane-wave PAW DFT in VASP 6.6.1, with static nuclei and a 600 eV cutoff, on a neutral periodic film of Hf6Zr6O24 with 14 Å of vacuum and a dipole correction. It was cut from the crystal's r²SCAN+rVV10 structure (indexed on a cell of 3.580, 3.580 and 5.181 Å at 90.0°, 90.0° and 90.0°), with a face of 5.062 × 5.181 Å at 90.0°. Hf and Zr fill alternate planes, which cross the film. Energies are on a 2×2 k-mesh that is shifted off Γ. Levels are on a 2×2 one with Γ, which can miss a band's edge, and so are HSE06's energies, as differences from r²SCAN+rVV10's. One-shot HSE06 is HSE06's energy and levels on r²SCAN+rVV10's orbitals, without self-consistency. There is no vibrational energy, substrate or electrode. The learned potential PET-MAD, with an electrostatic term of ours, relaxed 149 arrangements of a face on 1 cut between the layers of cations, with the inside held, and then 43 whole films. It also relaxed 24 starts made from the forms that like films take at another thickness or strain, in a smaller cell or in a like compound, or from its own with Hf and Zr exchanged. With steps from PET-MAD, r²SCAN+rVV10 relaxed 3 structures, and this is the lowest that keeps the phase. The others ended -0.70 and -2.10 eV from it. No larger cell was searched, and no other phase unless this film or a like one fell into it. Every atom was free, with no symmetry. The other functionals' values are single points on that structure and on its crystal's. By our own marks, a film keeps its phase if at most a twentieth of its middle layers' bonds break, as few are new, and as vectors they lie within 0.3 Å of the crystal's on average, and keep 40% of the differences between their lengths. A bond that moves by over 1.2 Å counts as broken.", "known_errors": ["r²SCAN+rVV10's bare surface energies, as means over Wulff shapes, against 17 measured on oxides, nearly all by calorimetry on powders: 28% off on average (our mark is 25%), and 7 are too large in size; the changes between them are 79% off (mark 50%), and 37 of 49 go the right way. This missed our marks. The measurements disagree too: monoclinic ZrO2 has 3.45 J/m² by its heat of solution (Radha et al., 2009), and 1.93 by that of adsorbing water (Drazin and Castro, 2015).", "r²SCAN+rVV10's shifts of the outer atoms, against 18 from diffraction on TiO2, Al2O3, MgO and ZnO: 64% off on average (our mark is 40%), and 12 are too large in size; 16 of 18 have the right sign. This missed our marks.", "The crystals' ionisation energies in HSE06, one-shot or self-consistent, against 9 from photoemission on oxides and GaN: 7% off on average (our mark is 10%), and 3 are too large in size; the changes between them are 71% off (mark 50%), and 24 of 27 go the right way. This missed our marks.", "A search with twice the effort, from another seed, found a lower form, by over 0.02 J/m², in 0 of 40 bare films that keep their phase. The largest gain was 0.00 J/m², or 0% of their mean surface energy.", "The records give the forms so found, but a film with no such start may have missed as much.", "In PBEsol, Quantum ESPRESSO's energies for each area differ from VASP's by 1.1% on average, in 82 of our bare films.", "On average over the 306 of our bare Hf0.5Zr0.5O2 films that had both, one-shot HSE06 differs from self-consistent HSE06 by 0.2% in the energy for each area, +0.05 eV (+0.6%) in the ionisation energy and +0.13 eV (+2.4%) in the gap."], "doubts": ["Some of these results are doubtful; see the notes after them."], "thickness_at_the_crystal's_density_nm": 1.52, "r²SCAN+rVV10_phase": "Of the 48 bonds that its middle has as cut, it has broken 0, and it has made 0 new. As vectors they lie 0.14 Å from the crystal's, and have 96% of the differences between their lengths. The coordination there is 6.6. So it keeps its phase. It is only metastable, as another film that was found lies 2.10 eV a cell (175 meV per cation) lower in r²SCAN+rVV10, at the same lattice. Of the 48 bonds that that one's middle has as cut, it has broken 6, and it has made 0 new. As vectors they lie 0.76 Å from the crystal's, and have -1% of the differences between their lengths. The coordination there is 6.5. So it has left its phase, as it was cut. Of the compound's crystals that we calculated, each turned and strained to fit, the nearest to its middle is monoclinic (P2₁/c), with the atoms a root-mean-square 0.12 Å off, and the next is non-polar orthorhombic (Pbcn), at 0.35 Å.", "energies": {"about": "The film's energy over that of its crystal, for the area of its two faces, so it's their mean.", "surface_energy_J_per_m2": {"r²SCAN+rVV10": 2.193, "r²SCAN": 1.92, "PBEsol": 1.862, "LDA": 2.189, "one-shot HSE06": 1.813, "HSE06": 1.811, "spread_as_percent_of_the_main_value": 17}, "the_compound's_usual_phase": "monoclinic (P2₁/c)", "the_film's_energy_over_that_phase's_crystal_meV_per_cation": {"r²SCAN+rVV10": 693.1, "r²SCAN": 637.9, "PBEsol": 614.8, "LDA": 681.8, "one-shot HSE06": 620.5, "HSE06": 618.8}, "its_own_crystal's_part_of_that_meV_per_cation": {"r²SCAN+rVV10": 94.9, "r²SCAN": 114.1, "PBEsol": 106.6, "LDA": 84.7, "one-shot HSE06": 125.9, "HSE06": 124.8}}, "r²SCAN+rVV10_stress": {"about": "The film's stress beyond its crystal's, as the mean of its two faces. It's positive where a face would shrink, and x is along the cell's first axis.", "surface_stress_N_per_m": {"xx": 4.14, "yy": 6.28, "xy": 0.03}}, "levels_eV": {"the_top's_vacuum_over_the_bottom's": {"r²SCAN+rVV10": 0.01, "r²SCAN": 0.01, "PBEsol": 0.01, "LDA": 0.01, "HSE06": 0.01}, "about_the_edges": "Against the vacuum beside each face. The film's own edges are its last filled and first empty levels, wherever in the film they lie. The crystal's edges are those of the bulk, placed by the mean potential at the middle layers' cations, so they leave out surface states and confinement.", "the_film's_own_edges": {"r²SCAN+rVV10": {"top": {"ionisation_energy": 7.44, "electron_affinity": 3.66}, "bottom": {"ionisation_energy": 7.43, "electron_affinity": 3.65}, "gap": 3.77}, "one-shot HSE06": {"top": {"ionisation_energy": 8.21, "electron_affinity": 3.19}, "bottom": {"ionisation_energy": 8.2, "electron_affinity": 3.18}, "gap": 5.01}, "HSE06": {"top": {"ionisation_energy": 8.16, "electron_affinity": 3.27}, "bottom": {"ionisation_energy": 8.15, "electron_affinity": 3.26}, "gap": 4.89}}, "the_crystal's_edges": {"r²SCAN+rVV10": {"top": {"ionisation_energy": 8.17, "electron_affinity": 3.36}, "bottom": {"ionisation_energy": 8.16, "electron_affinity": 3.35}, "gap": 4.81}, "one-shot HSE06": {"top": {"ionisation_energy": 8.88, "electron_affinity": 2.85}, "bottom": {"ionisation_energy": 8.87, "electron_affinity": 2.84}, "gap": 6.03}, "HSE06": {"top": {"ionisation_energy": 8.89, "electron_affinity": 2.96}, "bottom": {"ionisation_energy": 8.88, "electron_affinity": 2.95}, "gap": 5.94}}}, "r²SCAN+rVV10_structure": {"about": "Coordinations are Hoppe's effective ones, with their weighted bond lengths. An anion's charge is Bader's, with its hydrogens'. A face's anions are those down to 1.2 Å under its outer layer of cations.", "space_group_within_0.05_A": "P222_1", "its_cut_leaves_two_like_faces": true, "the_crystal": {"coordination": 6.7, "bond_A": 2.15, "bader_charge_e": 2.68, "anions": ["8 O on 4 cations at 2.22 Å, -1.34 e"]}, "layers_of_cations_from_the_top": {"coordination": [4.9, 6.3, 6.6, 6.6, 6.3, 4.9], "bond_A": [2.077, 2.146, 2.149, 2.149, 2.146, 2.078], "bader_charge_e": [2.6, 2.67, 2.67, 2.67, 2.67, 2.6]}, "spacings_between_them_A": [2.592, 2.557, 2.547, 2.557, 2.592], "their_changes_from_the_crystal's_percent": [2.4, 1.0, 0.6, 1.0, 2.4], "each_face's_anions_and_any_foreign_ones_inside": {"top": ["2 O on 2 cations at 2.04 Å, -1.27 e", "2 O on 4 cations at 2.25 Å, -1.34 e"], "bottom": ["2 O on 2 cations at 2.04 Å, -1.27 e", "2 O on 4 cations at 2.25 Å, -1.34 e"]}, "cell_A": [[5.062, 0.0, 0.0], [0.0, 5.181, 0.0], [0.0, 0.0, 28.7]], "fractional_positions": {"O": "0.7479 0.7427 0.7567; 0.2516 0.2561 0.7564; 0.7506 0.2318 0.6905; 0.2505 0.7685 0.6904; 0.7378 0.7235 0.6682; 0.2642 0.2777 0.6678; 0.2575 0.7079 0.5947; 0.7453 0.2897 0.5947; 0.7426 0.7972 0.5833; 0.2612 0.1992 0.5828; 0.7501 0.2062 0.5002; 0.7503 0.6869 0.5001; 0.2503 0.7933 0.5000; 0.2503 0.3124 0.4999; 0.7615 0.8007 0.4173; 0.2430 0.2024 0.4167; 0.7575 0.2918 0.4054; 0.2453 0.7097 0.4054; 0.7637 0.7211 0.3324; 0.2373 0.2754 0.3317; 0.7494 0.2307 0.3097; 0.2497 0.7674 0.3097; 0.7498 0.7436 0.2437; 0.2462 0.2568 0.2433", "Zr": "0.9992 0.9989 0.7267; 0.5004 0.9997 0.6331; 0.0003 0.9992 0.5426; 0.5002 0.0004 0.4575; 0.0000 0.9993 0.3670; 0.4973 0.0013 0.2734", "Hf": "0.4998 0.4994 0.7209; 0.9998 0.5006 0.6339; 0.5008 0.4988 0.5462; 0.0007 0.5007 0.4539; 0.4990 0.4980 0.3661; 0.9982 0.5003 0.2791"}}, "notes_on_the_results": {"doubts": ["Any faces with which it leaves its phase are passed over, so its faces needn't be those that it has at other thicknesses.", "No barrier towards the lower film was calculated, so this one may only rest on a shoulder on the way there."]}, "run_times": ["a crystal's r²SCAN+rVV10 relaxation in VASP, with steps from PET-MAD, 5 runs (12 to 24 atoms): 246 to 776 s each on 16 vCPUs (AMD EPYC, Intel Xeon).", "a search of the faces with the learned potential PET-MAD, 2 runs (36 atoms): 218 to 513 s each on 16 vCPUs (AMD EPYC, Intel Xeon).", "a film's r²SCAN+rVV10 relaxation in VASP, with steps from PET-MAD, 3 runs (36 atoms): 490 to 1,205 s each on 16 vCPUs (AMD EPYC).", "relaxations with the learned potential PET-MAD, 4 runs (36 atoms): 69 to 80 s each on 8 vCPUs (AMD EPYC, Intel Xeon).", "a film's single points in VASP, in r²SCAN+rVV10, r²SCAN, PBEsol and the LDA, with Bader's charges by critic2 (36 atoms): 572 s on 16 vCPUs (AMD EPYC).", "a film's one-shot HSE06 single point in VASP, after one in r²SCAN+rVV10 (36 atoms): 319 s on 16 vCPUs (Intel Xeon).", "a film's HSE06 single point in VASP, after one in r²SCAN+rVV10 (36 atoms): 3,234 s on 32 vCPUs (AMD EPYC).", "a crystal's single points in VASP, in r²SCAN+rVV10, r²SCAN, PBEsol and the LDA, with Bader's charges by critic2 (12 atoms): 136 s on 8 vCPUs (Intel Xeon).", "a crystal's one-shot HSE06 single point in VASP, after one in r²SCAN+rVV10, 3 runs (12 atoms): 97 to 210 s each on 8 vCPUs (AMD EPYC).", "a crystal's HSE06 single point in VASP, after one in r²SCAN+rVV10 (12 atoms): 750 s on 16 vCPUs (AMD EPYC).", "a crystal's single points in VASP, in r²SCAN+rVV10, r²SCAN, PBEsol and the LDA, with Bader's charges by critic2, 2 runs (12 atoms): 192 to 322 s each on 16 vCPUs (AMD EPYC).", "a crystal's HSE06 single point in VASP, after one in r²SCAN+rVV10, 2 runs (12 atoms): 929 to 1,123 s each on 32 vCPUs (AMD EPYC)."]}